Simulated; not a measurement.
{"formula": "Cr2Co3Ni3", "space_group": "Pmmm", "property": "magnetocrystalline anisotropy and orbital moments", "method": {"name": "r²SCAN with spin–orbit coupling, in the projected form, by second variation, summed by tetrahedra", "program": "dft", "known_error": "On 20 ferromagnetic metals in our tests, given their measured structures and orders, it had the measured easy direction for 16 and the anisotropy constant within a factor of two for 10, but another order can reverse its sign. r²SCAN has no unique form for spins that can tilt. On 60 random magnets with small cells, in the DFT code but with smearing, older PAW data and coarser k-meshes, the spin–orbit part in its multicollinear form, which we trust less, differed from the projected form's by a median of 21%, and had the other sign for 6. In the projected form, second variation came within 10% of self-consistent runs for 56 of the 58 of those that had both."}, "notes": ["In the calculated order, spins are opposed in all of the Co2–Cr pairs at 2.49 Å and in all of the Co1–Cr pairs at 2.52 Å. An element's sites are numbered as they come in the structure. The real crystal's pattern can be another.", "The anisotropy is for 0 K, and includes the dipolar energy. We haven't tested the orbital moments against measurements.", "The remaining notes are on the crystal's structure and ground state.", "r²SCAN puts the magnetic metals Cr, Fe and Co too low in energy beside many of their compounds, so one that has been made can seem unstable, most of all where that element is among its competing phases.", "r²SCAN can give a metal moments that are too large, or that the real one lacks, and can choose the wrong order."], "structure": {"cell": {"a": 3.51, "b": 3.528, "c": 7.146}, "sites": [["Cr", "2q", 0, 0, 0.253], ["Co", "1b", 0.5, 0, 0], ["Co", "1d", 0.5, 0, 0.5], ["Co", "1e", 0, 0.5, 0], ["Ni", "1g", 0, 0.5, 0.5], ["Ni", "2t", 0.5, 0.5, 0.2494]], "relaxed_in": "r²SCAN", "starting_structure": "a calculated one from the Alexandria database"}, "values": {"anisotropy_constant_MJ_per_m3": 0.38, "anisotropy_energy_meV_per_magnetic_atom": 0.042, "easy_axis": "c", "hard_axis": "b", "direction_is_clear_of_the_k_point_error": true, "spin_magnetisation_T": 0.17, "orbital_moments_μB": {"spins along c": {"Cr": -0.004, "Co1": 0.084, "Co2": 0.073, "Co3": 0.073, "Ni1": 0.009, "Ni2": 0.016}, "spins along a": {"Cr": -0.002, "Co1": 0.07, "Co2": 0.078, "Co3": 0.06, "Ni1": 0.016, "Ni2": 0.009}}}, "ground_state": {"method": "r²SCAN", "program": "dft", "energy_above_hull_meV_per_atom": 114, "magnetic_order": "ferrimagnetic"}, "notes_on_the_results": {"notes": ["Spin–orbit coupling is added to the collinear state by second variation. In r²SCAN the spin moments within atomic spheres are Cr 2.69, Co1 −1.58, Co2 −1.44, Co3 −1.52, Ni1 −0.05, Ni2 −0.15 μB. The magnetic atoms are taken to be those of Cr, Co1, Co2 and Co3.", "The easiest direction is c. Spins along a cost 0.042 meV per magnetic atom more, and along b, the hardest, 0.046. The barrier between the first two is K = 0.376 MJ/m³, to within about 0.028 from the k-points and how they are summed.", "In meV per magnetic atom, the energy along a less that along c is made of +0.061 from spin–orbit coupling in second variation with smearing, +0.002 from removing the smearing and −0.022 from the dipolar fields between the atoms (without a sample's shape). Half the change in each element's spin–orbit energy is Cr +0.019, Co +0.041, Ni +0.001. That splits what two elements cause together equally between them, and would add up to the first part if second order were exact.", "Orbital moments are means over a site's atoms, projected on orthogonalised (Löwdin) atomic orbitals, in second variation, and positive where parallel to the atom's spin.", "The anisotropy field 2|K|/M would be 5.6 T and the hardness 4.07, but no field, magnetic hardness or energy product is given as a value where μ₀M is under 0.2 T.", "The dipolar part is summed over the spin density of the run without spin–orbit coupling. It leaves out each atom's field on itself, taking an atom to be all the points that lie nearest to it.", "In its projected form, r²SCAN sees the spin density only along the direction that is being tested, so a tilt of the spins away from that direction has no exchange field.", "The finest k-mesh has 3,456 points. The directions' energies are summed on it by tetrahedra, which have no smearing but converge more slowly with the k-mesh. The density, the spin and orbital moments and the elements' shares have a Gaussian smearing of 0.1 eV. The PAW data and the cutoff, of 561 eV, are the defaults of the DFT code."]}, "run_times": {"this_property": ["r²SCAN single point (8 atoms, 432 k-points, spin-polarised): 50 s on 4 vCPUs (Intel Xeon).", "NumPy and SciPy, dipolar sum over the spin density: 4 s on 4 vCPUs (Intel Xeon).", "r²SCAN single point with force-theorem magnetic anisotropy, continued from the converged state (8 atoms, 432 k-points, 3,456-point k-mesh for the non-self-consistent bands, spin-polarised): 4.4 min on 4 vCPUs (Intel Xeon).", "Together these used 21 vCPU-minutes."]}}